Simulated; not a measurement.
{"material": "CaGe on InGaP₂(001)", "family": "metallic compounds on III–V and II–VI semiconductors", "design": {"semiconductor": "InGaP2", "face": "(001)", "contact": "CaGe"}, "name": "CaGe on InGaP₂(001)", "semiconductor": "InGaP2", "semiconductor_face": "(001)", "contact": "CaGe", "contact_structure": "CrB type", "contact_space_group": "Cmcm", "spin": "none, so any magnetic order is left out", "terminating_element": null, "segregated_element": null, "method": "Periodic cells of alternating semiconductor and contact, each with two interfaces and its own orientation of the contact, which takes the strain. The learned potential PET-MAD chose each cell's endings and arrangement. Our DFT code then relaxed all but the semiconductor's middle in r²SCAN (PAW, 480 eV). A barrier joins r²SCAN's Fermi level to the bulk's HSE06 band edges through the electrostatic potential in that middle, with spin–orbit coupling in the valence edge. It and the interface energy are means of the cell's two interfaces. The interface energy is against the bulk semiconductor and the strained contact, whose strain energy is the learned potential's, at the chemical potentials given, which are in the middle of any range that is left free, and against the pure element for any added atoms. That with no reservoir has each cell at the potentials that favour it least, of those that the two crystals allow with the difference between the two mixed elements held as given. A relaxation has settled once its forces are under 0.12 eV/Å and the next step promises under 0.03 eV, or once they are under 0.35 eV/Å and two steps have gained under 0.03 eV.", "check_against_measurements": {"summary": "This method failed its comparison with measurements on such contacts. Against 47 published barriers of cleanly laid contacts on III–V crystals, nearly all pure metals and two on an antimony-covered face, it was 0.30 eV off (root mean square), and 0.19 eV too low on average. The difference between two contacts on one crystal was 0.22 eV off, which is worse than the 0.17 eV of predicting none, though the difference between two semiconductors under one metal did beat that. These compounds, the ordered alloys and interface energies are unchecked. So these values are this method's, and aren't known to be a real contact's.", "properties": {}}, "notes": ["every interface is clean and at 0 K; the search lets the outer 3 to 4 Å of each crystal mix, which for a reactive metal can take up most or all of the contact, as that may be only 11 Å thick", "the search is short and can miss the lowest arrangement, and the barriers have no image lowering or band bending", "the k-mesh is shifted to leave out the zone's centre, so states at a band's very edge aren't sampled; a negative barrier means that the Fermi level lies in the band, and its size is rough", "VASP supplied the band edges' small steps from the k-mesh to the true extrema, and the spin–orbit shift", "the two mixed elements' chemical potentials differ as the energies of formation of InP and GaP do, or as nearly as the contact allows", "InGaP₂ is an ordered crystal, which stands for the alloy with equal parts"], "caution": "Some of these results are doubtful; see the notes after them.", "electron_barrier_eV": 0.35, "hole_barrier_eV": 1.39, "hse06_band_gap_eV": 1.73, "interface_energy_J_per_m2": -0.39, "interface_energy_with_no_reservoir_J_per_m2": 0.43, "values_are": "means over the cells", "cells_without_a_result": 0, "barrier_standard_error_eV": 0.15, "barrier_standard_error_is": "from these cells' scatter", "chemical_potentials_against_the_elements_eV": {"In": -0.35, "Ga": -0.64, "P": -0.35, "Ca": -0.76, "Ge": -0.76}, "cells": [{"contact_face": "(110)", "contact_strains_percent": [2.5, -0.1], "area_angstrom2": 96.1, "formula": "Ca34Ga24Ge24In24P54", "electron_barrier_eV": 0.61, "hole_barrier_eV": 1.13, "interface_energy_J_per_m2": -0.46, "rough_electron_barriers_at_the_semiconductors_upper_and_lower_faces_from_the_field_in_its_middle_eV": [0.87, 0.34], "k_mesh": [4, 2, 1], "largest_force_eV_per_angstrom": 0.071, "relaxation_settled": true, "thickest_mixed_layer_angstrom": 1.7, "contact_atoms": 58, "contact_atoms_over_3.6_angstrom_from_the_semiconductors": 40, "structure_from_the_learned_potential": {"lattice_angstrom": [[8.004, 0.0, 0.0], [0.0, 12.006, 0.0], [1.991, -1.971, 39.638]], "species": ["Ge", "Ge", "Ge", "Ge", "Ge", "Ge", "Ge", "Ge", "Ca", "Ca", "Ca", "Ca", "Ca", "Ca", "Ca", "Ca", "P", "P", "P", "P", "Ca", "P", "P", "In", "In", "In", "In", "In", "In", "P", "P", "P", "P", "P", "P", "Ga", "Ga", "Ga", "Ga", "Ga", "Ga", "P", "P", "P", "P", "P", "P", "In", "In", "In", "In", "In", "In", "P", "P", "P", "P", "P", "P", "Ga", "Ga", "Ga", "Ga", "Ga", "Ga", "P", "P", "P", "P", "P", "P", "In", "In", "In", "In", "In", "In", "P", "P", "P", "P", "P", "P", "Ga", "Ga", "Ga", "Ga", "Ga", "Ga", "P", "P", "P", "P", "P", "P", "In", "In", "In", "In", "In", "In", "P", "P", "P", "P", "P", "P", "Ga", "Ga", "Ga", "Ga", "Ga", "Ga", "Ca", "P", "P", "Ca", "Ca", "P", "P", "P", "P", "Ca", "Ca", "Ca", "Ca", "Ca", "Ca", "Ge", "Ge", "Ge", "Ge", "Ge", "Ge", "Ge", "Ge", "Ca", "Ca", "Ca", "Ca", "Ca", "Ca", "Ca", "Ca", "Ge", "Ge", "Ge", "Ge", "Ge", "Ge", "Ge", "Ge", "Ca", "Ca", "Ca", "Ca", "Ca", "Ca", "Ca", "Ca"], "cartesian_positions_angstrom": [[4.006, 10.43, -15.967], [0.004, 10.404, -15.956], [4.006, 4.446, -15.727], [0.004, 4.516, -15.586], [1.995, 2.876, -15.26], [6.017, 2.876, -15.26], [2.023, 8.954, -15.198], [5.992, 8.954, -15.198], [1.996, 11.987, -14.477], [6.018, 11.987, -14.476], [2.172, 5.924, -13.831], [5.845, 5.92, -13.832], [4.004, 2.538, -12.752], [0.003, 2.588, -12.745], [4.005, 9.635, -12.716], [0.005, 9.589, -12.707], [2.004, -0.003, -11.721], [6.004, -0.005, -11.72], [2.068, 7.909, -11.486], [5.942, 7.909, -11.489], [0.003, 6.032, -11.37], [2.06, 4.124, -11.443], [5.95, 4.123, -11.444], [6.01, 1.956, -9.966], [1.996, 1.956, -9.967], [1.999, 10.049, -9.954], [6.008, 10.048, -9.954], [2.305, 6.039, -9.696], [5.699, 6.04, -9.702], [-0.001, 6.011, -8.412], [4.002, 1.973, -8.401], [4.003, 10.036, -8.39], [0.0, 10.029, -8.396], [0.001, 1.98, -8.403], [4.004, 6.009, -7.975], [0.003, 0.005, -7.04], [0.002, 4.0, -7.092], [0.003, 8.014, -7.085], [4.005, 12.012, -7.045], [4.004, 3.872, -6.934], [4.006, 8.139, -6.923], [6.003, -0.0, -5.736], [6.039, 3.982, -5.72], [6.041, 8.023, -5.715], [2.008, 12.006, -5.736], [1.97, 3.982, -5.72], [1.971, 8.023, -5.715], [6.003, 10.005, -4.164], [6.003, 2.001, -4.164], [6.003, 6.003, -4.164], [2.001, 10.005, -4.164], [2.001, 2.001, -4.164], [2.001, 6.003, -4.164], [8.004, 10.005, -2.616], [0.0, 2.001, -2.616], [0.0, 6.003, -2.616], [4.002, 10.005, -2.616], [4.002, 2.001, -2.616], [4.002, 6.003, -2.616], [0.0, 0.0, -1.308], [0.0, 4.002, -1.308], [0.0, 8.004, -1.308], [4.002, 12.006, -1.308], [4.002, 4.002, -1.308], [4.002, 8.004, -1.308], [6.003, 0.0, 0.0], [6.003, 4.002, 0.0], [6.003, 8.004, 0.0], [2.001, 12.006, 0.0], [2.001, 4.002, 0.0], [2.001, 8.004, 0.0], [6.003, 10.005, 1.549], [6.003, 2.001, 1.549], [6.003, 6.003, 1.549], [2.001, 10.005, 1.549], [2.001, 2.001, 1.549], [2.001, 6.003, 1.549], [8.004, 10.005, 3.098], [0.0, 2.001, 3.098], [0.0, 6.003, 3.098], [4.002, 10.005, 3.098], [4.002, 2.001, 3.098], [4.002, 6.003, 3.098], [0.0, 0.0, 4.406], [0.0, 4.002, 4.406], [0.0, 8.004, 4.406], [4.002, 12.006, 4.406], [4.002, 4.002, 4.406], [4.002, 8.004, 4.406], [6.004, -0.04, 5.735], [6.003, 4.032, 5.676], [6.003, 8.036, 5.718], [2.001, 11.976, 5.701], [2.002, 3.941, 5.701], [2.001, 8.046, 5.736], [1.998, 5.972, 7.167], [6.002, 2.034, 7.185], [6.0, 6.022, 7.225], [2.001, 1.935, 7.281], [1.999, 10.053, 7.354], [6.0, 9.979, 7.376], [4.041, 1.963, 8.756], [7.965, 1.963, 8.756], [0.041, 5.956, 8.798], [3.956, 5.954, 8.798], [0.01, 9.995, 8.989], [3.988, 9.994, 8.991], [0.768, 7.906, 10.093], [3.229, 7.9, 10.1], [3.957, 3.869, 10.118], [0.043, 3.87, 10.117], [4.705, 0.162, 10.154], [7.301, 0.168, 10.161], [6.002, 6.718, 10.674], [6.003, 3.957, 11.471], [2.0, 3.881, 11.477], [2.006, 10.398, 11.582], [6.008, 10.234, 12.177], [7.971, 7.894, 12.333], [4.034, 7.893, 12.337], [0.016, 0.165, 12.366], [3.997, 0.166, 12.363], [0.066, 5.012, 13.144], [3.933, 5.012, 13.144], [2.007, 1.7, 13.541], [6.008, 1.739, 13.549], [1.999, 7.996, 14.288], [6.001, 7.852, 14.39], [6.002, 10.753, 15.445], [2.0, 10.794, 15.5], [6.0, 4.914, 15.542], [1.998, 4.934, 15.554], [3.999, 3.343, 15.865], [-0.002, 3.344, 15.865], [3.993, 9.385, 16.229], [0.003, 9.385, 16.228], [3.989, 6.41, 17.313], [4.008, 0.438, 17.11], [0.005, 6.41, 17.313], [-0.01, 0.438, 17.109], [1.998, 3.612, 18.34], [1.998, 9.661, 18.482], [6.0, 3.617, 18.348], [6.0, 9.666, 18.47], [1.998, 0.746, 19.578], [1.996, 6.635, 19.666], [6.0, 0.741, 19.566], [5.998, 6.637, 19.656], [3.999, 11.222, 20.191], [3.993, 5.098, 20.251], [-0.004, 11.222, 20.19], [0.001, 5.098, 20.251], [3.995, 8.169, 21.403], [3.99, 2.234, 21.497], [-0.004, 8.169, 21.403], [0.002, 2.234, 21.496], [1.997, 5.416, 22.667], [1.997, 11.494, 22.478], [5.999, 5.425, 22.62], [6.0, 11.507, 22.479]]}, "structure_relaxed_in_r2scan": {"lattice_angstrom": [[8.004, 0.0, 0.0], [0.0, 12.006, 0.0], [1.993, -1.987, 39.656]], "species": ["Ge", "Ge", "Ge", "Ge", "Ge", "Ge", "Ge", "Ge", "Ca", "Ca", "Ca", "Ca", "Ca", "Ca", "Ca", "Ca", "P", "P", "P", "P", "Ca", "P", "P", "In", "In", "In", "In", "In", "In", "P", "P", "P", "P", "P", "P", "Ga", "Ga", "Ga", "Ga", "Ga", "Ga", "P", "P", "P", "P", "P", "P", "In", "In", "In", "In", "In", "In", "P", "P", "P", "P", "P", "P", "Ga", "Ga", "Ga", "Ga", "Ga", "Ga", "P", "P", "P", "P", "P", "P", "In", "In", "In", "In", "In", "In", "P", "P", "P", "P", "P", "P", "Ga", "Ga", "Ga", "Ga", "Ga", "Ga", "P", "P", "P", "P", "P", "P", "In", "In", "In", "In", "In", "In", "P", "P", "P", "P", "P", "P", "Ga", "Ga", "Ga", "Ga", "Ga", "Ga", "Ca", "P", "P", "Ca", "Ca", "P", "P", "P", "P", "Ca", "Ca", "Ca", "Ca", "Ca", "Ca", "Ge", "Ge", "Ge", "Ge", "Ge", "Ge", "Ge", "Ge", "Ca", "Ca", "Ca", "Ca", "Ca", "Ca", "Ca", "Ca", "Ge", "Ge", "Ge", "Ge", "Ge", "Ge", "Ge", "Ge", "Ca", "Ca", "Ca", "Ca", "Ca", "Ca", "Ca", "Ca"], "cartesian_positions_angstrom": [[4.009, 10.436, -16.003], [0.007, 10.412, -15.99], [4.009, 4.453, -15.743], [0.007, 4.507, -15.602], [1.994, 2.867, -15.265], [6.023, 2.867, -15.265], [2.025, 8.961, -15.161], [5.993, 8.961, -15.161], [2.001, 12.002, -14.477], [6.017, 12.002, -14.476], [2.179, 5.95, -13.856], [5.839, 5.95, -13.857], [4.008, 2.572, -12.796], [0.006, 2.626, -12.784], [4.008, 9.636, -12.74], [0.006, 9.603, -12.731], [2.007, -0.026, -11.711], [6.006, -0.027, -11.71], [2.082, 7.911, -11.492], [5.933, 7.911, -11.493], [0.005, 6.041, -11.397], [2.068, 4.12, -11.451], [5.948, 4.119, -11.451], [6.016, 1.947, -9.994], [1.997, 1.947, -9.994], [1.999, 10.038, -9.966], [6.014, 10.037, -9.966], [2.31, 6.036, -9.717], [5.703, 6.036, -9.718], [0.004, 6.006, -8.415], [4.006, 1.968, -8.41], [4.006, 10.021, -8.39], [0.004, 10.02, -8.389], [0.004, 1.971, -8.407], [4.007, 5.999, -7.982], [0.003, -0.0, -7.048], [0.002, 3.992, -7.104], [0.003, 8.004, -7.091], [4.005, 12.005, -7.056], [4.005, 3.862, -6.945], [4.005, 8.129, -6.931], [6.002, 0.0, -5.734], [6.038, 3.982, -5.721], [6.039, 8.021, -5.713], [2.007, 12.006, -5.734], [1.97, 3.982, -5.721], [1.97, 8.021, -5.713], [6.003, 10.005, -4.164], [6.003, 2.001, -4.164], [6.003, 6.003, -4.164], [2.001, 10.005, -4.164], [2.001, 2.001, -4.164], [2.001, 6.003, -4.164], [8.004, 10.005, -2.616], [0.0, 2.001, -2.616], [0.0, 6.003, -2.616], [4.002, 10.005, -2.616], [4.002, 2.001, -2.616], [4.002, 6.003, -2.616], [0.0, 0.0, -1.308], [0.0, 4.002, -1.308], [0.0, 8.004, -1.308], [4.002, 12.006, -1.308], [4.002, 4.002, -1.308], [4.002, 8.004, -1.308], [6.003, 0.0, 0.0], [6.003, 4.002, 0.0], [6.003, 8.004, 0.0], [2.001, 12.006, 0.0], [2.001, 4.002, 0.0], [2.001, 8.004, 0.0], [6.003, 10.005, 1.549], [6.003, 2.001, 1.549], [6.003, 6.003, 1.549], [2.001, 10.005, 1.549], [2.001, 2.001, 1.549], [2.001, 6.003, 1.549], [8.004, 10.005, 3.098], [0.0, 2.001, 3.098], [0.0, 6.003, 3.098], [4.002, 10.005, 3.098], [4.002, 2.001, 3.098], [4.002, 6.003, 3.098], [0.0, 0.0, 4.406], [0.0, 4.002, 4.406], [0.0, 8.004, 4.406], [4.002, 12.006, 4.406], [4.002, 4.002, 4.406], [4.002, 8.004, 4.406], [6.003, -0.043, 5.741], [6.003, 4.03, 5.678], [6.003, 8.036, 5.716], [2.001, 11.984, 5.703], [2.001, 3.939, 5.698], [2.001, 8.051, 5.737], [2.001, 5.97, 7.168], [6.004, 2.033, 7.2], [6.003, 6.023, 7.232], [2.002, 1.939, 7.291], [2.001, 10.062, 7.365], [6.004, 9.966, 7.388], [4.036, 1.965, 8.76], [7.971, 1.966, 8.76], [0.044, 5.95, 8.795], [3.958, 5.949, 8.795], [0.012, 10.0, 8.983], [3.991, 10.0, 8.983], [0.767, 7.913, 10.082], [3.235, 7.912, 10.083], [3.962, 3.876, 10.109], [0.041, 3.877, 10.109], [4.722, 0.152, 10.148], [7.286, 0.152, 10.149], [6.003, 6.708, 10.666], [6.004, 3.952, 11.475], [2.002, 3.879, 11.471], [2.003, 10.399, 11.634], [6.004, 10.251, 12.212], [7.97, 7.903, 12.33], [4.037, 7.903, 12.331], [0.012, 0.188, 12.363], [3.994, 0.188, 12.362], [0.073, 5.027, 13.119], [3.929, 5.027, 13.119], [2.003, 1.692, 13.491], [6.005, 1.711, 13.546], [2.001, 8.002, 14.294], [6.003, 7.859, 14.387], [6.002, 10.737, 15.411], [2.0, 10.779, 15.461], [6.002, 4.918, 15.523], [2.0, 4.93, 15.541], [4.003, 3.38, 15.902], [-0.003, 3.38, 15.902], [3.988, 9.378, 16.237], [0.013, 9.378, 16.238], [3.991, 6.421, 17.309], [4.009, 0.416, 17.095], [0.009, 6.421, 17.309], [-0.008, 0.416, 17.095], [2.0, 3.613, 18.368], [2.0, 9.671, 18.486], [6.002, 3.615, 18.367], [6.002, 9.675, 18.461], [2.0, 0.752, 19.566], [2.0, 6.621, 19.636], [6.002, 0.753, 19.552], [6.002, 6.624, 19.625], [4.002, 11.243, 20.202], [3.999, 5.136, 20.302], [-0.003, 11.243, 20.202], [0.0, 5.136, 20.302], [4.001, 8.199, 21.4], [3.998, 2.236, 21.507], [-0.001, 8.198, 21.4], [0.002, 2.236, 21.507], [1.999, 5.391, 22.731], [1.999, 11.446, 22.496], [6.001, 5.401, 22.684], [6.002, 11.466, 22.499]]}}, {"contact_face": "(001)", "contact_strains_percent": [3.2, -5.2], "area_angstrom2": 48.0, "formula": "Ca19Ga12Ge14In12P28", "electron_barrier_eV": 0.08, "hole_barrier_eV": 1.65, "interface_energy_J_per_m2": -0.43, "rough_electron_barriers_at_the_semiconductors_upper_and_lower_faces_from_the_field_in_its_middle_eV": [-0.01, 0.18], "k_mesh": [6, 4, 1], "largest_force_eV_per_angstrom": 0.037, "relaxation_settled": true, "thickest_mixed_layer_angstrom": 2.3, "contact_atoms": 33, "contact_atoms_over_3.6_angstrom_from_the_semiconductors": 22, "structure_from_the_learned_potential": {"lattice_angstrom": [[4.002, 4.002, 0.0], [-8.004, 4.002, 0.0], [-3.257, 0.076, 42.021]], "species": ["Ge", "Ge", "Ca", "Ca", "Ge", "P", "Ca", "Ca", "Ca", "P", "P", "P", "In", "In", "In", "P", "P", "P", "Ga", "Ga", "Ga", "P", "P", "P", "In", "In", "In", "P", "P", "P", "Ga", "Ga", "Ga", "P", "P", "P", "In", "In", "In", "P", "P", "P", "Ga", "Ga", "Ga", "P", "P", "P", "In", "In", "In", "P", "P", "P", "Ga", "Ga", "Ca", "Ga", "P", "P", "Ca", "P", "Ca", "Ca", "Ge", "Ca", "Ca", "Ge", "Ge", "Ge", "Ge", "Ca", "Ca", "Ca", "Ca", "Ge", "Ge", "Ge", "Ge", "Ca", "Ca", "Ca", "Ca", "Ge", "Ge"], "cartesian_positions_angstrom": [[0.942, 5.14, -16.048], [-2.837, 7.062, -15.876], [-3.832, 4.117, -15.86], [-0.251, 2.366, -15.742], [-6.219, 4.705, -14.124], [-1.912, 3.955, -13.546], [0.085, 5.931, -13.013], [-3.896, 6.137, -12.827], [-0.082, 2.085, -12.233], [1.995, 3.993, -11.585], [-5.904, 4.039, -11.669], [-2.16, 3.976, -11.357], [-1.966, 6.097, -9.921], [-5.92, 6.042, -9.883], [-2.096, 1.83, -9.803], [0.014, 1.991, -8.385], [-3.956, 6.021, -8.339], [-0.047, 6.015, -8.288], [-3.99, 4.027, -7.001], [0.008, 0.021, -7.024], [-0.011, 3.979, -7.022], [-5.999, 4.009, -5.724], [2.002, 4.002, -5.737], [-1.996, 3.995, -5.717], [-2.001, 6.003, -4.164], [2.001, 2.001, -4.164], [-2.001, 2.001, -4.164], [-4.002, 2.001, -2.616], [-4.002, 6.003, -2.616], [0.0, 2.001, -2.616], [-4.002, 4.002, -1.308], [0.0, 0.0, -1.308], [0.0, 4.002, -1.308], [-6.003, 4.002, 0.0], [2.001, 4.002, 0.0], [-2.001, 4.002, 0.0], [-2.001, 6.003, 1.549], [2.001, 2.001, 1.549], [-2.001, 2.001, 1.549], [-4.002, 2.001, 3.098], [-4.002, 6.003, 3.098], [0.0, 2.001, 3.098], [-4.002, 4.002, 4.406], [0.0, 0.0, 4.406], [0.0, 4.002, 4.406], [-6.005, 3.99, 5.741], [2.005, 4.03, 5.72], [-2.001, 3.952, 5.708], [-2.035, 5.944, 7.228], [1.978, 2.035, 7.23], [-2.039, 1.987, 7.319], [-4.038, 5.867, 8.822], [0.041, 2.167, 8.876], [-0.098, 5.98, 9.06], [-7.654, 3.987, 9.85], [-5.164, 4.024, 10.21], [-2.18, 3.818, 10.228], [0.763, 4.201, 10.551], [2.819, 4.091, 11.613], [-4.302, 4.154, 12.394], [1.244, 1.784, 12.38], [-0.597, 4.0, 12.569], [-2.402, 6.251, 12.846], [-2.655, 1.955, 13.335], [4.716, 4.36, 14.975], [-0.332, 3.555, 15.662], [-4.58, 5.571, 15.72], [-5.623, 2.578, 15.854], [-1.562, 0.656, 15.95], [1.79, 3.228, 17.974], [-2.267, 5.199, 17.899], [-7.29, 4.304, 17.998], [-3.318, 2.306, 17.872], [-0.491, 3.632, 19.951], [-4.485, 5.615, 19.969], [-1.573, 0.701, 20.015], [-5.56, 2.665, 19.958], [1.747, 3.217, 22.049], [-2.218, 5.214, 21.973], [-7.333, 4.29, 22.028], [-3.298, 2.278, 22.057], [-0.509, 3.596, 24.181], [-4.489, 5.571, 23.995], [-1.56, 0.68, 24.182], [-5.593, 2.63, 24.017]]}, "structure_relaxed_in_r2scan": {"lattice_angstrom": [[4.002, 4.002, 0.0], [-8.004, 4.002, 0.0], [-3.227, 0.097, 41.979]], "species": ["Ge", "Ge", "Ca", "Ca", "Ge", "P", "Ca", "Ca", "Ca", "P", "P", "P", "In", "In", "In", "P", "P", "P", "Ga", "Ga", "Ga", "P", "P", "P", "In", "In", "In", "P", "P", "P", "Ga", "Ga", "Ga", "P", "P", "P", "In", "In", "In", "P", "P", "P", "Ga", "Ga", "Ga", "P", "P", "P", "In", "In", "In", "P", "P", "P", "Ga", "Ga", "Ca", "Ga", "P", "P", "Ca", "P", "Ca", "Ca", "Ge", "Ca", "Ca", "Ge", "Ge", "Ge", "Ge", "Ca", "Ca", "Ca", "Ca", "Ge", "Ge", "Ge", "Ge", "Ca", "Ca", "Ca", "Ca", "Ge", "Ge"], "cartesian_positions_angstrom": [[0.915, 5.125, -16.0], [-2.886, 7.08, -15.854], [-3.844, 4.118, -15.861], [-0.286, 2.347, -15.725], [-6.202, 4.751, -14.136], [-1.883, 3.963, -13.525], [0.106, 5.945, -13.042], [-3.914, 6.146, -12.84], [-0.07, 2.091, -12.226], [1.996, 4.002, -11.585], [-5.92, 4.03, -11.688], [-2.209, 3.972, -11.347], [-1.94, 6.087, -9.954], [-5.899, 6.029, -9.909], [-2.101, 1.846, -9.82], [0.021, 1.99, -8.39], [-3.939, 6.009, -8.338], [-0.041, 6.011, -8.27], [-3.989, 4.023, -7.006], [0.011, 0.012, -7.044], [-0.008, 3.971, -7.031], [-6.002, 4.008, -5.714], [2.006, 4.002, -5.728], [-1.993, 3.996, -5.705], [-2.001, 6.003, -4.164], [2.001, 2.001, -4.164], [-2.001, 2.001, -4.164], [-4.002, 2.001, -2.616], [-4.002, 6.003, -2.616], [0.0, 2.001, -2.616], [-4.002, 4.002, -1.308], [0.0, 0.0, -1.308], [0.0, 4.002, -1.308], [-6.003, 4.002, 0.0], [2.001, 4.002, 0.0], [-2.001, 4.002, 0.0], [-2.001, 6.003, 1.549], [2.001, 2.001, 1.549], [-2.001, 2.001, 1.549], [-4.002, 2.001, 3.098], [-4.002, 6.003, 3.098], [0.0, 2.001, 3.098], [-4.002, 4.002, 4.406], [0.0, 0.0, 4.406], [0.0, 4.002, 4.406], [-6.009, 3.993, 5.729], [2.0, 4.035, 5.709], [-2.002, 3.954, 5.707], [-2.028, 5.946, 7.242], [1.976, 2.04, 7.239], [-2.032, 1.985, 7.336], [-4.04, 5.864, 8.808], [0.042, 2.159, 8.879], [-0.101, 5.985, 9.022], [-7.672, 3.975, 9.845], [-5.164, 4.011, 10.19], [-2.183, 3.795, 10.252], [0.748, 4.208, 10.55], [2.801, 4.107, 11.62], [-4.304, 4.16, 12.363], [1.232, 1.784, 12.411], [-0.602, 3.993, 12.573], [-2.395, 6.245, 12.896], [-2.674, 1.954, 13.385], [4.727, 4.365, 14.981], [-0.312, 3.513, 15.7], [-4.598, 5.592, 15.742], [-5.599, 2.525, 15.836], [-1.573, 0.659, 15.951], [1.796, 3.253, 17.975], [-2.235, 5.22, 17.901], [-7.275, 4.323, 17.982], [-3.296, 2.309, 17.867], [-0.484, 3.646, 19.934], [-4.473, 5.629, 19.952], [-1.556, 0.697, 20.026], [-5.548, 2.674, 19.957], [1.746, 3.247, 22.06], [-2.226, 5.246, 21.972], [-7.308, 4.29, 22.011], [-3.298, 2.29, 22.032], [-0.528, 3.61, 24.172], [-4.469, 5.571, 23.995], [-1.547, 0.662, 24.154], [-5.563, 2.622, 23.996]]}}, {"contact_face": "(110)", "contact_strains_percent": [5.9, -3.3], "area_angstrom2": 96.1, "formula": "Ca34Ga24Ge24In24P54", "electron_barrier_eV": 0.35, "hole_barrier_eV": 1.38, "interface_energy_J_per_m2": -0.28, "rough_electron_barriers_at_the_semiconductors_upper_and_lower_faces_from_the_field_in_its_middle_eV": [0.25, 0.45], "k_mesh": [6, 2, 1], "largest_force_eV_per_angstrom": 0.078, "relaxation_settled": true, "thickest_mixed_layer_angstrom": 4.1, "contact_atoms": 58, "contact_atoms_over_3.6_angstrom_from_the_semiconductors": 39, "structure_from_the_learned_potential": {"lattice_angstrom": [[4.002, 4.002, 0.0], [-12.006, 12.006, 0.0], [-0.789, -2.778, 39.698]], "species": ["Ge", "Ge", "Ge", "Ge", "Ge", "Ge", "Ge", "Ge", "Ca", "Ca", "Ca", "Ca", "P", "Ca", "Ca", "Ca", "P", "Ca", "P", "P", "P", "P", "In", "In", "In", "In", "In", "Ca", "In", "P", "P", "P", "P", "P", "P", "Ga", "Ga", "Ga", "Ga", "Ga", "Ga", "P", "P", "P", "P", "P", "P", "In", "In", "In", "In", "In", "In", "P", "P", "P", "P", "P", "P", "Ga", "Ga", "Ga", "Ga", "Ga", "Ga", "P", "P", "P", "P", "P", "P", "In", "In", "In", "In", "In", "In", "P", "P", "P", "P", "P", "P", "Ga", "Ga", "Ga", "Ga", "Ga", "Ga", "P", "P", "P", "P", "P", "P", "In", "In", "In", "In", "In", "In", "P", "P", "P", "P", "P", "P", "Ca", "Ga", "Ga", "Ga", "Ga", "Ga", "Ga", "P", "P", "P", "P", "P", "Ca", "P", "Ca", "Ca", "Ca", "Ca", "Ca", "Ca", "Ca", "Ge", "Ge", "Ge", "Ge", "Ge", "Ge", "Ge", "Ge", "Ca", "Ca", "Ca", "Ca", "Ca", "Ca", "Ca", "Ca", "Ge", "Ge", "Ge", "Ge", "Ge", "Ge", "Ge", "Ge", "Ca", "Ca", "Ca", "Ca", "Ca", "Ca", "Ca", "Ca"], "cartesian_positions_angstrom": [[-5.664, 6.759, -16.235], [-8.702, 9.796, -15.852], [0.079, 0.903, -15.902], [-2.681, 3.859, -15.872], [-4.162, 11.243, -15.509], [-7.397, 14.262, -15.416], [-1.242, 8.248, -15.7], [1.591, 5.339, -15.428], [-5.997, 9.127, -14.668], [-9.474, 12.304, -14.56], [-3.902, 6.018, -13.577], [-0.399, 2.173, -12.98], [-2.078, 8.123, -13.541], [-0.145, 6.003, -12.98], [-8.016, 14.406, -12.387], [-3.595, 10.44, -12.53], [-5.794, 8.624, -11.934], [-8.08, 10.237, -12.329], [-10.053, 12.301, -11.688], [1.772, 4.123, -11.683], [-2.383, 4.084, -11.619], [-6.027, 12.323, -11.625], [-1.162, 8.579, -10.96], [1.866, 6.062, -9.929], [1.851, 2.228, -9.918], [-10.052, 10.224, -9.834], [-1.996, 6.069, -9.887], [-5.802, 7.417, -9.458], [-5.883, 10.486, -9.932], [-3.932, 9.967, -8.42], [-7.958, 10.037, -8.424], [-3.946, 5.912, -8.284], [-0.094, 2.03, -8.372], [-8.09, 14.085, -8.385], [-0.017, 5.949, -8.278], [-8.056, 7.942, -7.034], [-8.018, 12.038, -7.065], [-3.952, 3.951, -6.993], [-3.916, 7.945, -6.984], [-0.026, 0.042, -7.033], [0.005, 3.982, -6.994], [-6.032, 12.023, -5.743], [-10.009, 12.01, -5.754], [-1.956, 8.011, -5.696], [-6.008, 8.004, -5.757], [2.01, 3.995, -5.708], [-1.975, 3.988, -5.685], [-6.003, 10.005, -4.164], [-10.005, 10.005, -4.164], [-2.001, 6.003, -4.164], [-6.003, 6.003, -4.164], [-10.005, 14.007, -4.164], [-2.001, 2.001, -4.164], [-4.002, 10.005, -2.616], [-8.004, 10.005, -2.616], [0.0, 6.003, -2.616], [-4.002, 6.003, -2.616], [-8.004, 14.007, -2.616], [0.0, 2.001, -2.616], [-8.004, 8.004, -1.308], [-8.004, 12.006, -1.308], [-4.002, 4.002, -1.308], [-4.002, 8.004, -1.308], [0.0, 0.0, -1.308], [0.0, 4.002, -1.308], [-6.003, 12.006, 0.0], [-10.005, 12.006, 0.0], [-2.001, 8.004, 0.0], [-6.003, 8.004, 0.0], [2.001, 4.002, 0.0], [-2.001, 4.002, 0.0], [-6.003, 10.005, 1.549], [-10.005, 10.005, 1.549], [-2.001, 6.003, 1.549], [-6.003, 6.003, 1.549], [-10.005, 14.007, 1.549], [-2.001, 2.001, 1.549], [-4.002, 10.005, 3.098], [-8.004, 10.005, 3.098], [0.0, 6.003, 3.098], [-4.002, 6.003, 3.098], [-8.004, 14.007, 3.098], [0.0, 2.001, 3.098], [-8.004, 8.004, 4.406], [-8.004, 12.006, 4.406], [-4.002, 4.002, 4.406], [-4.002, 8.004, 4.406], [0.0, 0.0, 4.406], [0.0, 4.002, 4.406], [-5.985, 12.008, 5.752], [-10.006, 12.02, 5.703], [-1.994, 8.001, 5.73], [-6.001, 7.976, 5.715], [1.997, 3.969, 5.702], [-2.017, 4.018, 5.705], [1.968, 5.997, 7.195], [-9.972, 10.066, 7.26], [-5.92, 9.948, 7.254], [1.947, 1.986, 7.277], [-2.043, 6.002, 7.285], [-5.962, 5.992, 7.294], [-0.007, 5.854, 8.771], [-0.1, 1.921, 8.784], [-8.056, 13.993, 8.85], [-3.924, 10.067, 8.844], [-3.99, 5.986, 8.936], [-7.897, 10.217, 8.929], [-5.545, 12.115, 9.937], [0.136, 7.789, 10.05], [-3.713, 8.165, 10.128], [3.636, 3.943, 10.135], [-0.07, 3.861, 10.139], [-8.632, 12.136, 10.248], [-7.231, 9.433, 11.414], [-10.522, 11.959, 11.525], [-1.797, 7.956, 11.547], [-1.979, 3.843, 11.562], [1.773, 3.815, 11.649], [-5.018, 8.618, 12.114], [-3.81, 5.832, 12.09], [-7.168, 11.828, 12.165], [-3.019, 10.76, 12.691], [-0.397, 1.738, 12.782], [0.063, 5.847, 12.828], [-9.477, 10.044, 13.191], [-8.965, 13.785, 13.49], [-5.975, 10.547, 14.295], [-2.902, 7.871, 14.273], [-4.829, 5.769, 15.217], [-7.978, 8.668, 15.387], [-10.979, 11.714, 15.329], [-1.89, 2.627, 15.296], [2.513, 4.112, 15.741], [-0.398, 7.14, 15.728], [-3.41, 10.217, 15.925], [-6.539, 13.16, 15.97], [0.585, 2.19, 17.039], [-2.342, 5.151, 16.973], [-5.418, 8.2, 17.19], [-8.502, 11.219, 17.173], [1.25, 5.821, 18.156], [-1.693, 8.821, 18.126], [-4.796, 11.881, 18.293], [-7.808, 14.85, 18.245], [-0.694, 3.861, 19.435], [-3.682, 6.857, 19.392], [-6.745, 9.914, 19.544], [-9.758, 12.893, 19.538], [-0.308, 1.32, 20.033], [-3.233, 4.299, 19.952], [-6.258, 7.317, 20.042], [-9.331, 10.346, 20.124], [1.714, 3.39, 21.359], [-1.184, 6.335, 21.22], [-4.198, 9.334, 21.293], [-7.308, 12.389, 21.435], [-1.602, 2.954, 22.415], [-4.508, 5.958, 22.28], [-7.546, 9.029, 22.435], [-10.707, 12.094, 22.492]]}, "structure_relaxed_in_r2scan": {"lattice_angstrom": [[4.002, 4.002, 0.0], [-12.006, 12.006, 0.0], [-0.697, -2.75, 39.746]], "species": ["Ge", "Ge", "Ge", "Ge", "Ge", "Ge", "Ge", "Ge", "Ca", "Ca", "Ca", "Ca", "P", "Ca", "Ca", "Ca", "P", "Ca", "P", "P", "P", "P", "In", "In", "In", "In", "In", "Ca", "In", "P", "P", "P", "P", "P", "P", "Ga", "Ga", "Ga", "Ga", "Ga", "Ga", "P", "P", "P", "P", "P", "P", "In", "In", "In", "In", "In", "In", "P", "P", "P", "P", "P", "P", "Ga", "Ga", "Ga", "Ga", "Ga", "Ga", "P", "P", "P", "P", "P", "P", "In", "In", "In", "In", "In", "In", "P", "P", "P", "P", "P", "P", "Ga", "Ga", "Ga", "Ga", "Ga", "Ga", "P", "P", "P", "P", "P", "P", "In", "In", "In", "In", "In", "In", "P", "P", "P", "P", "P", "P", "Ca", "Ga", "Ga", "Ga", "Ga", "Ga", "Ga", "P", "P", "P", "P", "P", "Ca", "P", "Ca", "Ca", "Ca", "Ca", "Ca", "Ca", "Ca", "Ge", "Ge", "Ge", "Ge", "Ge", "Ge", "Ge", "Ge", "Ca", "Ca", "Ca", "Ca", "Ca", "Ca", "Ca", "Ca", "Ge", "Ge", "Ge", "Ge", "Ge", "Ge", "Ge", "Ge", "Ca", "Ca", "Ca", "Ca", "Ca", "Ca", "Ca", "Ca"], "cartesian_positions_angstrom": [[-5.7, 6.795, -16.289], [-8.754, 9.815, -15.889], [0.078, 0.894, -15.93], [-2.755, 3.906, -15.998], [-4.188, 11.288, -15.521], [-7.4, 14.276, -15.386], [-1.307, 8.273, -15.796], [1.576, 5.383, -15.428], [-5.993, 9.158, -14.701], [-9.482, 12.344, -14.561], [-3.937, 5.979, -13.64], [-0.444, 2.13, -12.965], [-2.1, 8.055, -13.627], [-0.175, 5.967, -12.959], [-7.999, 14.394, -12.319], [-3.565, 10.428, -12.556], [-5.783, 8.66, -11.978], [-8.078, 10.244, -12.337], [-10.038, 12.287, -11.667], [1.752, 4.085, -11.666], [-2.41, 4.059, -11.612], [-6.006, 12.323, -11.594], [-1.195, 8.597, -11.002], [1.85, 6.057, -9.944], [1.834, 2.208, -9.911], [-10.022, 10.212, -9.81], [-2.019, 6.093, -9.934], [-5.762, 7.354, -9.549], [-5.863, 10.459, -9.937], [-3.904, 9.957, -8.406], [-7.932, 10.028, -8.402], [-3.932, 5.905, -8.266], [-0.112, 2.018, -8.362], [-8.09, 14.078, -8.383], [-0.036, 5.946, -8.287], [-8.033, 7.931, -7.036], [-8.009, 12.035, -7.063], [-3.951, 3.944, -6.996], [-3.915, 7.931, -6.99], [-0.032, 0.034, -7.031], [-0.001, 3.986, -7.003], [-6.019, 12.025, -5.733], [-10.011, 12.012, -5.746], [-1.954, 8.011, -5.687], [-5.995, 8.005, -5.74], [2.0, 3.992, -5.702], [-1.976, 3.986, -5.679], [-6.003, 10.005, -4.164], [-10.005, 10.005, -4.164], [-2.001, 6.003, -4.164], [-6.003, 6.003, -4.164], [-10.005, 14.007, -4.164], [-2.001, 2.001, -4.164], [-4.002, 10.005, -2.616], [-8.004, 10.005, -2.616], [0.0, 6.003, -2.616], [-4.002, 6.003, -2.616], [-8.004, 14.007, -2.616], [0.0, 2.001, -2.616], [-8.004, 8.004, -1.308], [-8.004, 12.006, -1.308], [-4.002, 4.002, -1.308], [-4.002, 8.004, -1.308], [0.0, 0.0, -1.308], [0.0, 4.002, -1.308], [-6.003, 12.006, 0.0], [-10.005, 12.006, 0.0], [-2.001, 8.004, 0.0], [-6.003, 8.004, 0.0], [2.001, 4.002, 0.0], [-2.001, 4.002, 0.0], [-6.003, 10.005, 1.549], [-10.005, 10.005, 1.549], [-2.001, 6.003, 1.549], [-6.003, 6.003, 1.549], [-10.005, 14.007, 1.549], [-2.001, 2.001, 1.549], [-4.002, 10.005, 3.098], [-8.004, 10.005, 3.098], [0.0, 6.003, 3.098], [-4.002, 6.003, 3.098], [-8.004, 14.007, 3.098], [0.0, 2.001, 3.098], [-8.004, 8.004, 4.406], [-8.004, 12.006, 4.406], [-4.002, 4.002, 4.406], [-4.002, 8.004, 4.406], [0.0, 0.0, 4.406], [0.0, 4.002, 4.406], [-5.987, 12.009, 5.742], [-10.01, 12.016, 5.696], [-1.996, 8.008, 5.729], [-6.0, 7.987, 5.712], [1.996, 3.966, 5.699], [-2.018, 4.023, 5.704], [1.977, 5.994, 7.194], [-9.971, 10.058, 7.258], [-5.935, 9.962, 7.263], [1.947, 1.975, 7.278], [-2.049, 6.008, 7.292], [-5.968, 6.007, 7.294], [-0.002, 5.852, 8.76], [-0.095, 1.918, 8.786], [-8.053, 14.002, 8.833], [-3.929, 10.096, 8.839], [-3.999, 5.993, 8.933], [-7.926, 10.214, 8.902], [-5.547, 12.13, 9.962], [0.14, 7.784, 10.04], [-3.72, 8.184, 10.113], [3.633, 3.933, 10.138], [-0.068, 3.864, 10.133], [-8.638, 12.138, 10.22], [-7.244, 9.411, 11.418], [-10.516, 11.966, 11.516], [-1.802, 7.97, 11.524], [-1.976, 3.845, 11.536], [1.763, 3.805, 11.638], [-5.013, 8.632, 12.116], [-3.802, 5.842, 12.05], [-7.213, 11.804, 12.165], [-2.992, 10.744, 12.705], [-0.429, 1.728, 12.774], [0.074, 5.884, 12.834], [-9.527, 10.023, 13.189], [-9.014, 13.748, 13.53], [-5.977, 10.527, 14.282], [-2.936, 7.864, 14.279], [-4.84, 5.736, 15.183], [-7.987, 8.651, 15.372], [-10.96, 11.682, 15.359], [-1.915, 2.561, 15.274], [2.544, 4.046, 15.832], [-0.433, 7.129, 15.737], [-3.412, 10.213, 15.918], [-6.511, 13.138, 15.991], [0.564, 2.162, 17.031], [-2.336, 5.113, 16.946], [-5.407, 8.192, 17.185], [-8.499, 11.208, 17.17], [1.263, 5.82, 18.141], [-1.672, 8.83, 18.125], [-4.764, 11.884, 18.307], [-7.792, 14.846, 18.272], [-0.69, 3.847, 19.417], [-3.672, 6.853, 19.374], [-6.736, 9.918, 19.549], [-9.751, 12.895, 19.552], [-0.256, 1.359, 20.064], [-3.191, 4.327, 19.946], [-6.224, 7.353, 20.053], [-9.288, 10.379, 20.159], [1.756, 3.421, 21.398], [-1.137, 6.363, 21.214], [-4.176, 9.36, 21.299], [-7.27, 12.417, 21.463], [-1.526, 3.002, 22.458], [-4.464, 6.008, 22.29], [-7.511, 9.066, 22.469], [-10.65, 12.143, 22.546]]}}], "notes_on_the_results": {"notes": ["in cells 1, 2 and 3 the two interfaces together are rich in the semiconductor's anions, as the search could choose among a face's endings and add atoms; a real contact with fewer to draw on could have another barrier", "at electron barriers under 0.15 eV the Fermi level is inside r²SCAN's own conduction band, whose electrons may hold the barrier up", "in all of its cells the two crystals have mixed, so the interface isn't abrupt: the barrier there is that of the mixed layer found, and not of the contact's own crystal and face, and the interface energy includes the heat of that reaction, as far as this thin cell and short search let it go", "the search could add or remove atoms at the chemical potentials given, as if from a reservoir, and the interface energy includes what that gained; had the two crystals been their only source, with pure elements left over or the alloy's proportions shifted, the same cells would give 0.43 J/m², or less if those elements reacted in turn", "along (001) this ordered alloy is a stack of pure planes, and the search tried only three of each face's four endings, so which parent compound's layer meets the contact, and a surplus of up to a plane, may come from that limit or from only a slight preference"]}, "run_times": ["structure search with the learned potential PET-MAD, 5 runs (85 to 160 atoms): 284 to 780 s each on 16 vCPUs (AMD EPYC, Intel Xeon).", "r²SCAN relaxation in our DFT code, 3 runs (85 to 160 atoms): 85 to 360 s each on 16 vCPUs (AMD EPYC).", "r²SCAN single point in our DFT code (160 atoms): 805 s on 16 vCPUs (AMD EPYC).", "r²SCAN single point in our DFT code (85 atoms): 145 s on 16 vCPUs (AMD EPYC).", "r²SCAN single point in our DFT code (160 atoms): 103 s on 60 vCPUs (AMD EPYC)."]}